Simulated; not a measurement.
{"formula": "CaNi8In3", "space_group": "R3m", "property": "orbital make-up of the electronic states", "method": {"name": "r²SCAN, with Löwdin's projections of the states", "program": "our DFT code", "known_error": "In our tests on 61 crystals, our DFT code and VASP agreed within 0.05 eV on a centre and 1 point on a share nine times in ten, but another choice of orbitals often changes a share by 10 to 60% of itself, and typically moves a centre by 0.1 eV, or by 0.3 for an early metal's d and 0.7 for a metal's p."}, "notes": ["Our DFT code projects the states on free atoms' orbitals, made orthogonal by Löwdin's method, and our own script averages over energy, so counts and shares are approximate.", "A shell's centre is the mean energy of the middle 80% of its filled states, over all its element's atoms, and its marks are the means around their 10% and 90% points. Its count includes its share of the bonds, so a formally empty shell has one too.", "Energies are from the Fermi level, and states are counted down to −12 eV, or −17 for In 5s and In 5p. A shell may have gaps between its marks, so its centre is a mean and needn't be a level. Weight in a distant band can pull a mark far out, and the centre too.", "Densities of states are of both spins, and are converged to about 5%, except beside narrow peaks and in dips. Those at the Fermi level are averaged over about 0.1 eV, so beside a steep edge they take in its tail.", "The rest of the states lies in shells that aren't named, such as most elements' outer s, or in no orbital, as between the atoms. Most metals' empty p shells aren't projected on, so their neighbours' counts and shares take in part of that weight.", "The empty d shell of Ca is projected on for the shares, and not for the counts.", "The d shell of Ca is wide enough to take in part of the neighbours' states, so its weight at the Fermi level can be too high.", "These states are calculated without spin–orbit coupling, which would split In 5p."], "caution": "The crystal's structure or ground state is in some doubt; see the notes after the results.", "structure": {"cell": {"a": 4.894, "c": 24.122}, "sites": [["Ca", "3a", 0, 0, 0], ["Ni", "3a", 0, 0, 0.1872], ["Ni", "3a", 0, 0, 0.6877], ["Ni", "9b", 0.1645, 0.8355, 0.7724], ["Ni", "9b", 0.1677, 0.8323, 0.2685], ["In", "3a", 0, 0, 0.3756], ["In", "3a", 0, 0, 0.4995], ["In", "3a", 0, 0, 0.8751]], "relaxed_in": "r²SCAN", "starting_structure": "a calculated one from the Alexandria database"}, "values": {"filled_shells": {"Ni 3d": {"electrons_per_atom": 8.9, "centre_eV": -1.69, "lower_mark_eV": -3.2, "upper_mark_eV": -0.5}, "In 5s": {"electrons_per_atom": 1.2, "centre_eV": -6.19, "lower_mark_eV": -9.1, "upper_mark_eV": -1.2}, "In 5p": {"electrons_per_atom": 2.4, "centre_eV": -3.95, "lower_mark_eV": -7.3, "upper_mark_eV": -1.4}}, "states_at_the_fermi_level_per_eV_per_atom": 0.83, "mean_states_per_eV_per_atom_in_ranges_from_the_fermi_level": {"−1.5 to 0 eV": 1.98, "−0.3 to 0 eV": 1.31, "0 to 0.3 eV": 0.66, "0 to 1.5 eV": 0.5}, "shares_at_the_fermi_level_percent": {"Ni 3d": 74, "In 5s": 7, "In 5p": 6, "Ca 3d": 2, "the rest": 11}, "states_at_the_fermi_level_per_eV_per_atom_of_its_element": {"Ca 3d": 0.21, "Ni 3d": 0.92, "In 5s": 0.23, "In 5p": 0.19}}, "ground_state": {"method": "r²SCAN", "program": "our DFT code", "energy_above_hull_meV_per_atom": 97, "magnetic_order": "antiferromagnetic", "kind_of_order_is_decided_in_this_method": false}, "notes_on_the_results": {"notes": ["Within 1.5 eV of the Fermi level the density of states, per eV and atom and averaged over about 0.1 eV, is highest (3.05) at −0.80 eV. It stays above half of that from −2.83 to −0.58 eV, which reaches beyond those 1.5 eV. Within 1.5 eV of the Fermi level it is lowest (0.21) at the upper end of that range.", "The remaining notes are on the crystal's structure and ground state.", "The magnetic order is undecided, since the lowest states are too close to rank with confidence. DFT often gives a metal weak moments that the real one lacks, so this one's may not be real."]}, "run_times": {"this_property": ["Our DFT code, r²SCAN single point with density of states, 4 runs (24 atoms, 16×16×16 k-mesh for the density of states, spin-polarised): from 8.4 min (9×9×9 k-mesh) to 28 min (13×13×13 k-mesh) on 16 vCPUs, summing to 70 min.", "Of these, the runs added for the analysis of the shells (methods run: r²SCAN) used 9.8 vCPU-hours.", "Of these, the runs added for the analysis of the Fermi level (methods run: r²SCAN) used 8.9 vCPU-hours.", "A calculation may also rest on runs that weren't added for it."]}}